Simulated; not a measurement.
{"formula": "HgI2", "space_group": "I4_1/amd", "property": "electric field gradients and quadrupole couplings", "method": {"name": "r²SCAN+rVV10", "program": "dft", "known_error": "These runs use's own PAW data, which differ from the ground state's."}, "notes": ["The gradients are for atoms at rest. Vzz is the tensor's principal value of largest size. A coupling is the size of eQVzz/h, for the isotope's tabulated quadrupole moment Q (Stone, IAEA, INDC(NDS)-0833, 2021). A site's number counts its element's sites in the structure's order.", "Spin–orbit coupling is left out, which can move the gradients at and beside Hg and I. In our tests it moved some heavy elements' by next to nothing, and Bi's in Bi₂Se₃ by over half.", "We haven't compared a gradient at Hg with measurement, so the known error doesn't cover it.", "The remaining notes are on the crystal's structure and ground state.", "The gap of a halide in r²SCAN+rVV10 is typically 25 to 35% too narrow, by our tests.", "With spin–orbit coupling a gap in r²SCAN+rVV10 is usually too narrow, so it needn't be nearer the real one than the gap without."], "caution": "The crystal's structure or ground state is in some doubt; see the notes after the results.", "structure": {"origin_choice": 2, "cell": {"a": 8.834, "c": 24.74}, "sites": [["Hg", "16h", 0, 0.0041, 0.3116], ["I", "8e", 0, 0.25, 0.2399], ["I", "8e", 0, 0.25, 0.7587], ["I", "16g", 0.2357, 0.4857, 0.875]], "relaxed_in": "r²SCAN+rVV10", "starting_structure": "a measured one from the Crystallography Open Database"}, "values": {"sites": {"Hg": {"Vzz_1e21_V_per_m2": 4.72, "asymmetry": 0.33, "Vzz_axis": "towards a neighbouring I", "isotope": "201Hg", "quadrupole_coupling_size_MHz": 44.2, "highest_NQR_line_MHz": 22.5}, "I1": {"Vzz_1e21_V_per_m2": -54.6, "asymmetry": 0.35, "isotope": "127I", "quadrupole_coupling_size_MHz": 909, "highest_NQR_line_MHz": 266}, "I2": {"Vzz_1e21_V_per_m2": -48.3, "asymmetry": 0.48, "isotope": "127I", "quadrupole_coupling_size_MHz": 804, "highest_NQR_line_MHz": 231}, "I3": {"Vzz_1e21_V_per_m2": -51.1, "asymmetry": 0.4, "isotope": "127I", "quadrupole_coupling_size_MHz": 850, "highest_NQR_line_MHz": 248}}}, "ground_state": {"method": "r²SCAN+rVV10", "program": "dft", "energy_above_hull_meV_per_atom": 0, "magnetic_order": "none"}, "notes_on_the_results": {"notes": ["The remaining notes are on the crystal's structure and ground state.", "The ground state's band edges weren't searched for again with spin–orbit coupling, so its gap with that may be too wide."]}, "run_times": {"this_property": ["r²SCAN+rVV10 single point with electric field gradients (24 atoms, 36 k-points): 85 s on 4 vCPUs (Intel Xeon)."]}}